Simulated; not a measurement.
{"material": "amorphous SiO₂/largely crystalline HfO₂ with an oxide layer of 50% Ra and 50% Th", "family": "dipole layers between amorphous silica and largely crystalline hafnia", "design": {"dopant": "Ra", "codopant": "Th", "share": 50}, "added_cations_1e14_per_cm2": {"Ra": 3.63, "Th": 3.63}, "method": "Learned potentials made this structure. NEP89 quenched the two films, and PET-MAD relaxed them, and then, with every mass set to 25 u, melted the middle of the stack at 5000 K, held it at 3200 K for 4.5 ps, cooled it to 1400 K in 9 ps and then to 100 K, and relaxed it. r²SCAN at 500 eV (PAW, Γ point, dipole correction) then relaxed it for up to 12 steps, towards 0.12 eV/Å. Atoms tagged 0 stayed where the potentials put them, and those tagged 2 moved as one body. The undoped stacks' and crystalline oxides' values were calculated beforehand in the DFT code, with the same PAW files. A threshold shift is the vacuum step of a blank, which is the same stack with a layer of HfO₂, less this stack's.", "check_against_measurements": "This method missed its check: for six elements, differences between mean shifts were 0.32 V off, where 0.25 was allowed and predicting no change gives 0.44. That supports a large change's direction, and not its size. The other quantities are unchecked. No measured shift was compared for Ra. No measured shift was compared for Th.", "limits": "There is no silicon channel, gate metal or fixed charge, and the layer was put at the interface by hand. The potentials have no explicit long-range electrostatics. PET-MAD's energies favour large dipoles more than r²SCAN's do, so it probably exaggerates differences between layers. The slab's free faces can set its gap. The melt's height is fixed by an assumed volume for each oxide, which the added thickness mostly repeats.", "note": "This is one small glass. Its step scatters from glass to glass by 0.6 to 1.2 V, depending on the layer, so only the mean of many is a prediction. A state's shares are as the DFT code divides it among the atoms, and another division would give other shares.", "zero_of_the_shifts": "The blank only adds HfO₂ to HfO₂, which should shift nothing, yet its vacuum step lies 0.26 ± 0.05 V from that of the stack with no layer, for an unknown cause. So the zero of these shifts is unsure by about that much, and those from the blank were mostly more negative than the measured ones.", "threshold_shift_of_all_cells_V": {"mean": -0.759, "standard_error": 0.076, "cells": 128, "mean_from_the_stack_with_no_layer": -0.494}, "r2SCAN": {"vacuum_step_hafnia_less_silica_eV": -2.611, "slab_gap_eV": 2.782, "highest_filled_state_shares": {"O": 0.92, "Si": 0.04, "Hf": 0.0, "Th": 0.0, "Ra": 0.04}, "lowest_empty_state_shares": {"O": 0.39, "Si": 0.0, "Hf": 0.61, "Th": 0.0, "Ra": 0.0}, "threshold_shift_V": 0.75, "largest_force_left_eV_per_angstrom": 0.111, "dopants": {"Ra": {"effective_coordination_number": 6.78, "oxygen_bond_angstrom": 2.844, "share_of_its_oxygens_on_Si": 0.59, "share_of_its_oxygens_on_Hf": 0.45}, "Th": {"effective_coordination_number": 5.41, "oxygen_bond_angstrom": 2.319, "share_of_its_oxygens_on_Si": 0.58, "share_of_its_oxygens_on_Hf": 0.37}}, "Si_O_Si_bridges": 41, "oxygens_on_one_Si": 14, "O_O_bonds": 0}, "structure_from_the_learned_potentials": {"cell_angstrom": [10.5, 10.5, 30.0], "elements": "O O O O Si O Si O O O O O Si O O Si Si Si O Si Si O O O Si O Si O O Si O O O Si O O O O O Si Si O O Si O O O O O Si Si O O O O O O Si Si O Si O O O Si Si O O Si O O Si O Hf Hf O O O O O O O O O O O O Hf O O Hf Hf O O O Hf Hf O O Hf O Hf Hf O Hf Hf Hf Hf O O Hf O Hf O O O O O O O O O O Hf O O O O Hf Hf Hf Hf O O O O Hf O Hf O O Hf O O Th O O O Ra O O Ra O Th O O O O Th O Ra Th O Ra", "tags": "01001111001000010100011011110001001000001110110010001011111100011010110121211222221112211222122211121112112111222212111121112122211212222221211111111111111111111111", "positions_angstrom": [[7.958, 3.794, 7.764], [6.25, 8.683, 10.157], [5.118, 6.359, 5.464], [9.864, 5.05, 6.213], [2.883, 9.687, 9.688], [0.823, 2.783, 9.922], [5.447, 5.799, 12.888], [7.79, 8.857, 12.374], [9.252, 0.925, 7.915], [0.346, 1.408, 5.782], [6.042, 7.068, 12.094], [6.62, 9.999, 7.778], [1.799, 3.466, 8.726], [5.679, 4.941, 7.553], [5.818, 0.955, 5.605], [1.258, 8.034, 11.626], [1.825, 1.175, 6.46], [7.167, 7.912, 11.244], [1.164, 7.209, 6.671], [4.845, 2.131, 6.156], [5.746, 4.946, 5.92], [6.556, 3.483, 9.865], [5.684, 6.0, 14.462], [1.703, 10.051, 6.465], [0.979, 1.239, 10.432], [7.444, 3.353, 14.315], [8.885, 3.631, 13.531], [8.499, 3.819, 11.933], [5.318, 7.782, 7.794], [0.31, 5.913, 7.245], [3.46, 8.271, 6.119], [0.539, 4.122, 16.941], [8.858, 8.914, 8.944], [5.643, 9.071, 8.727], [2.642, 8.753, 11.04], [2.117, 8.838, 8.544], [7.311, 4.863, 5.455], [4.976, 3.59, 5.404], [1.847, 2.175, 7.748], [2.095, 8.552, 6.946], [9.43, 7.516, 9.511], [0.597, 8.889, 12.829], [8.497, 0.531, 10.583], [9.296, 1.217, 6.286], [9.724, 4.733, 14.31], [3.172, 3.796, 9.436], [4.357, 10.012, 9.045], [9.771, 6.56, 8.27], [8.221, 6.942, 10.469], [6.4, 3.652, 8.237], [5.002, 7.804, 6.194], [8.697, 2.614, 5.71], [0.231, 7.736, 10.428], [8.28, 0.032, 5.736], [0.287, 0.013, 9.645], [2.645, 1.592, 14.617], [1.539, 6.592, 12.293], [9.197, 10.5, 9.248], [6.577, 2.05, 13.838], [2.518, 6.519, 14.804], [6.719, 10.214, 6.141], [3.318, 1.574, 5.882], [5.481, 2.404, 7.666], [0.694, 1.187, 11.994], [3.912, 2.156, 15.446], [8.514, 4.124, 6.267], [2.542, 0.718, 10.174], [6.064, 8.851, 5.516], [7.005, 3.465, 11.404], [1.941, 4.238, 13.486], [1.253, 4.799, 7.977], [2.399, 5.772, 13.365], [6.167, 2.487, 22.773], [8.895, 9.642, 20.434], [7.632, 2.484, 24.165], [10.398, 9.563, 19.028], [10.05, 4.228, 20.846], [0.914, 5.987, 22.776], [0.914, 9.491, 22.772], [0.916, 2.49, 22.782], [8.89, 9.5, 22.575], [3.678, 7.741, 24.532], [4.674, 9.411, 18.651], [10.214, 0.789, 20.941], [1.933, 2.803, 19.636], [6.484, 4.232, 24.595], [3.641, 9.501, 22.576], [0.802, 0.931, 19.096], [4.987, 2.582, 18.942], [3.676, 4.239, 24.542], [5.054, 7.735, 23.066], [7.636, 5.984, 24.164], [9.978, 2.398, 18.827], [1.239, 7.74, 24.584], [8.892, 2.488, 22.583], [5.048, 0.737, 23.065], [5.975, 7.778, 18.752], [10.347, 7.539, 16.914], [2.149, 8.388, 17.654], [10.298, 0.74, 23.067], [2.698, 0.39, 19.552], [3.174, 10.11, 17.285], [3.739, 9.454, 20.498], [6.489, 7.735, 24.591], [3.43, 6.206, 20.444], [6.055, 4.304, 19.2], [7.636, 9.489, 24.161], [3.744, 2.328, 20.385], [7.394, 4.222, 20.891], [7.72, 0.799, 20.233], [2.386, 5.987, 24.161], [6.163, 9.486, 22.776], [2.385, 2.488, 24.17], [8.924, 4.239, 24.539], [2.316, 7.98, 20.377], [1.232, 0.737, 24.594], [1.904, 5.734, 19.234], [4.588, 6.072, 18.796], [4.932, 7.729, 20.823], [7.178, 6.178, 19.235], [8.923, 0.736, 24.54], [9.773, 7.679, 20.817], [4.483, 4.304, 20.83], [8.704, 5.833, 20.516], [6.481, 0.737, 24.59], [5.959, 4.575, 17.128], [3.674, 0.74, 24.538], [1.236, 4.241, 24.596], [10.301, 7.74, 23.063], [8.594, 2.567, 20.416], [0.676, 7.615, 18.8], [10.3, 4.236, 23.07], [7.645, 3.193, 18.666], [8.891, 5.99, 22.579], [8.928, 7.741, 24.532], [3.644, 5.985, 22.579], [2.385, 9.492, 24.16], [3.641, 2.492, 22.584], [5.048, 4.233, 23.07], [9.868, 5.876, 18.857], [6.165, 5.983, 22.78], [0.609, 4.187, 18.912], [7.567, 8.883, 19.135], [4.772, 0.681, 21.014], [0.97, 8.581, 15.316], [4.484, 1.068, 16.513], [9.996, 10.091, 14.913], [5.075, 2.37, 14.316], [8.443, 5.618, 16.466], [1.483, 0.704, 17.195], [3.862, 5.716, 12.629], [3.537, 2.857, 11.618], [7.108, 0.623, 14.305], [4.352, 5.729, 16.391], [3.116, 9.375, 15.45], [5.981, 4.496, 12.124], [6.573, 2.07, 12.173], [5.782, 7.56, 16.803], [9.344, 0.068, 12.818], [3.401, 3.587, 16.026], [6.971, 0.96, 17.602], [0.987, 2.999, 15.11], [9.675, 2.245, 13.825], [5.366, 9.074, 14.093]]}, "structure_after_r2SCAN": {"cell_angstrom": [10.5, 10.5, 30.0], "elements": "O O O O Si O Si O O O O O Si O O Si Si Si O Si Si O O O Si O Si O O Si O O O Si O O O O O Si Si O O Si O O O O O Si Si O O O O O O Si Si O Si O O O Si Si O O Si O O Si O Hf Hf O O O O O O O O O O O O Hf O O Hf Hf O O O Hf Hf O O Hf O Hf Hf O Hf Hf Hf Hf O O Hf O Hf O O O O O O O O O O Hf O O O O Hf Hf Hf Hf O O O O Hf O Hf O O Hf O O Th O O O Ra O O Ra O Th O O O O Th O Ra Th O Ra", "tags": "01001111001000010100011011110001001000001110110010001011111100011010110121211222221112211222122211121112112111222212111121112122211212222221211111111111111111111111", "positions_angstrom": [[7.958, 3.794, 7.764], [6.302, 8.759, 10.143], [5.118, 6.359, 5.464], [9.864, 5.05, 6.213], [2.882, 9.699, 9.675], [0.803, 2.792, 9.899], [5.389, 5.887, 12.793], [7.812, 8.888, 12.395], [9.252, 0.925, 7.915], [0.346, 1.408, 5.782], [5.967, 7.195, 12.062], [6.62, 9.999, 7.778], [1.799, 3.466, 8.726], [5.679, 4.941, 7.553], [5.818, 0.955, 5.605], [1.229, 8.067, 11.559], [1.825, 1.175, 6.46], [7.165, 7.968, 11.25], [1.164, 7.209, 6.671], [4.845, 2.131, 6.156], [5.746, 4.946, 5.92], [6.541, 3.493, 9.85], [5.607, 6.09, 14.372], [1.703, 10.051, 6.465], [0.992, 1.26, 10.412], [7.511, 3.566, 14.252], [8.939, 3.789, 13.421], [8.532, 3.948, 11.831], [5.318, 7.782, 7.794], [0.31, 5.913, 7.245], [3.46, 8.271, 6.119], [0.527, 4.304, 16.786], [8.858, 8.914, 8.944], [5.643, 9.071, 8.727], [2.622, 8.771, 11.022], [2.117, 8.838, 8.544], [7.311, 4.863, 5.455], [4.976, 3.59, 5.404], [1.847, 2.175, 7.748], [2.095, 8.552, 6.946], [9.406, 7.509, 9.502], [0.53, 8.949, 12.719], [8.474, 0.555, 10.562], [9.296, 1.217, 6.286], [9.784, 4.88, 14.188], [3.175, 3.796, 9.417], [4.357, 10.012, 9.045], [9.771, 6.56, 8.27], [8.208, 6.965, 10.495], [6.4, 3.652, 8.237], [5.002, 7.804, 6.194], [8.697, 2.614, 5.71], [0.234, 7.74, 10.361], [8.28, 0.032, 5.736], [0.269, 0.019, 9.672], [2.722, 1.741, 14.41], [1.472, 6.639, 12.267], [9.19, 10.5, 9.241], [6.622, 2.254, 13.838], [2.498, 6.551, 14.703], [6.719, 10.214, 6.141], [3.318, 1.574, 5.882], [5.481, 2.404, 7.666], [0.722, 1.223, 11.98], [3.924, 2.319, 15.31], [8.514, 4.124, 6.267], [2.542, 0.732, 10.14], [6.064, 8.851, 5.516], [7.027, 3.565, 11.365], [1.905, 4.258, 13.414], [1.253, 4.799, 7.977], [2.365, 5.778, 13.267], [6.036, 2.701, 22.594], [8.801, 9.859, 20.248], [7.501, 2.699, 23.987], [10.288, 9.793, 18.836], [9.947, 4.43, 20.699], [0.783, 6.202, 22.598], [0.784, 9.706, 22.594], [0.786, 2.705, 22.604], [8.759, 9.715, 22.397], [3.547, 7.955, 24.353], [4.551, 9.592, 18.445], [10.132, 1.002, 20.772], [1.826, 3.016, 19.484], [6.354, 4.447, 24.416], [3.51, 9.716, 22.398], [0.717, 1.159, 18.9], [4.889, 2.784, 18.777], [3.546, 4.453, 24.364], [4.923, 7.95, 22.888], [7.506, 6.198, 23.986], [9.886, 2.605, 18.65], [1.109, 7.954, 24.406], [8.762, 2.702, 22.405], [4.917, 0.952, 22.886], [5.886, 7.98, 18.558], [10.238, 7.695, 16.748], [2.006, 8.62, 17.483], [10.168, 0.954, 22.889], [2.597, 0.607, 19.379], [3.072, 10.321, 17.078], [3.645, 9.664, 20.298], [6.359, 7.949, 24.412], [3.316, 6.433, 20.251], [5.975, 4.484, 19.029], [7.506, 9.703, 23.983], [3.638, 2.538, 20.198], [7.295, 4.417, 20.738], [7.634, 1.005, 20.114], [2.256, 6.202, 23.983], [6.033, 9.701, 22.598], [2.254, 2.703, 23.992], [8.793, 4.453, 24.36], [2.225, 8.203, 20.213], [1.102, 0.952, 24.416], [1.781, 5.963, 19.066], [4.453, 6.313, 18.604], [4.833, 7.947, 20.662], [7.046, 6.386, 19.103], [8.793, 0.951, 24.362], [9.648, 7.886, 20.647], [4.374, 4.522, 20.665], [8.594, 6.03, 20.332], [6.35, 0.952, 24.412], [5.883, 4.755, 17.004], [3.544, 0.954, 24.36], [1.105, 4.456, 24.418], [10.171, 7.954, 22.885], [8.506, 2.767, 20.233], [0.526, 7.82, 18.582], [10.17, 4.451, 22.892], [7.562, 3.384, 18.515], [8.76, 6.204, 22.401], [8.798, 7.956, 24.354], [3.513, 6.199, 22.4], [2.255, 9.706, 23.982], [3.511, 2.706, 22.406], [4.918, 4.448, 22.892], [9.732, 6.038, 18.684], [6.034, 6.197, 22.601], [0.513, 4.4, 18.723], [7.455, 9.113, 18.968], [4.654, 0.891, 20.852], [0.971, 8.608, 15.114], [4.454, 1.194, 16.354], [10.044, 10.167, 14.816], [5.128, 2.686, 14.277], [8.323, 5.752, 16.278], [1.436, 1.033, 17.006], [3.815, 5.715, 12.517], [3.58, 2.849, 11.645], [7.102, 0.844, 14.394], [4.257, 5.856, 16.235], [3.075, 9.482, 15.304], [6.015, 4.614, 12.063], [6.627, 2.182, 12.18], [5.76, 7.757, 16.625], [9.33, 0.18, 12.736], [3.341, 3.692, 15.966], [6.861, 1.099, 17.473], [0.965, 3.0, 15.036], [9.655, 2.363, 13.715], [5.53, 9.125, 14.19]]}, "run_times": ["melt and quench of 2 cells with the learned potential PET-MAD, 64 runs (164 atoms): 2,146 to 8,077 s each on 4 vCPUs (AMD EPYC, Intel Xeon).", "r²SCAN relaxation, 128 runs (164 atoms): 296 to 2,464 s each on 16 vCPUs (AMD EPYC, Intel Xeon).", "HSE06 single point, 4 runs (164 atoms): 992 to 1,272 s each on 16 vCPUs (Intel Xeon)."]}